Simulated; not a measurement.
{"series": "Core levels of the products of the adsorption of H2O on the close-packed faces of bare metals", "what_changes": "the metal", "about": "These values are gathered from the members' own records, and the series may have further members that aren't given here. A pair of members is compared in the methods that have both. The methods disagree on it if two put it in opposite orders, each by more than any stated margin, and it's otherwise too close to tell if one is within that margin. Signs are counted likewise. A percentage is null where the mean size is within the margin. Agreement between methods doesn't show that they're right.", "quantities": [{"quantity": "O 1s binding energy from the Fermi level, in eV", "methods_and_checks": ["Plane-wave PAW DFT in VASP 6.6.1, as the difference of total energies with and without a core hole, corrected on a surface for the hole's periodic images. Each functional takes the same structure, which r²SCAN+rVV10 in our DFT code relaxed, mostly from a learned potential's proposal. Each element's binding energies are tied to one measured line, so the functionals' agreement on their size shows little, and it's their changes between members that test them. The runs have a frozen core, and on our test molecules r²SCAN's 2p shifts of Al, Si, P and S were on average 6 to 7% larger than all-electron PySCF's, by up to 0.6 eV, and some metals' were off by as large a share or more. A small shift whose initial- and final-state parts nearly cancel can be off by a larger one. A member with unlike atoms of an element gives the sort that its note names. Unless the quantity names an element, that atom can be of another element from one member to the next, as the one that binds comes first. Outside metals each face has its own zero, its vacuum level, so a change of binding energy between faces includes that of their potentials, and spectra wouldn't show it as it stands. Members can differ in their site and coverage, and their own records have the known errors."], "members": [{"member": "bare Mo(110)", "note": "1s of O in OH, bonded to H, and to 3 Mo of the surface", "r²SCAN": 532.39, "RPBE": 532.35, "PBEsol": 532.51}, {"member": "bare Ta(110)", "note": "1s of O in OH, bonded to H, and to 3 Ta of the surface", "r²SCAN": 532.75, "RPBE": 532.71, "PBEsol": 532.84}], "agreement": {"margin": 0.1, "all methods": {"on_each_member's_sign": {"agree": 2, "disagree": 0}, "on_each_pair's_order": {"agree": 1, "disagree": 0}}, "RPBE against r²SCAN": {"on_each_member's_sign": {"agree": 2, "disagree": 0}, "on_each_pair's_order": {"agree": 1, "disagree": 0}, "mean_difference": -0.04, "mean_absolute_difference_as_percent_of_the_mean_size": 0.0, "mean_absolute_difference_in_changes_between_members_as_percent_of_their_mean_size": 0.0}, "PBEsol against r²SCAN": {"on_each_member's_sign": {"agree": 2, "disagree": 0}, "on_each_pair's_order": {"agree": 1, "disagree": 0}, "mean_difference": 0.105, "mean_absolute_difference_as_percent_of_the_mean_size": 0.0, "mean_absolute_difference_in_changes_between_members_as_percent_of_their_mean_size": 8.3}}}, {"quantity": "shift from free H2O's O bonded to 2 H, in eV", "methods_and_checks": ["Plane-wave PAW DFT in VASP 6.6.1, as the difference of total energies with and without a core hole, corrected on a surface for the hole's periodic images. Each functional takes the same structure, which r²SCAN+rVV10 in our DFT code relaxed, mostly from a learned potential's proposal. Each element's binding energies are tied to one measured line, so the functionals' agreement on their size shows little, and it's their changes between members that test them. The runs have a frozen core, and on our test molecules r²SCAN's 2p shifts of Al, Si, P and S were on average 6 to 7% larger than all-electron PySCF's, by up to 0.6 eV, and some metals' were off by as large a share or more. A small shift whose initial- and final-state parts nearly cancel can be off by a larger one. A member with unlike atoms of an element gives the sort that its note names. Unless the quantity names an element, that atom can be of another element from one member to the next, as the one that binds comes first. Outside metals each face has its own zero, its vacuum level, so a change of binding energy between faces includes that of their potentials, and spectra wouldn't show it as it stands. Members can differ in their site and coverage, and their own records have the known errors."], "members": [{"member": "bare Mo(110)", "note": "1s of O in OH, bonded to H, and to 3 Mo of the surface; counted from free H2O's O bonded to 2 H", "r²SCAN": -2.88, "RPBE": -3.1, "PBEsol": -2.65}, {"member": "bare Ta(110)", "note": "1s of O in OH, bonded to H, and to 3 Ta of the surface; counted from free H2O's O bonded to 2 H", "r²SCAN": -2.26, "RPBE": -2.53, "PBEsol": -2.18}], "agreement": {"margin": 0.1, "all methods": {"on_each_member's_sign": {"agree": 2, "disagree": 0}, "on_each_pair's_order": {"agree": 1, "disagree": 0}}, "RPBE against r²SCAN": {"on_each_member's_sign": {"agree": 2, "disagree": 0}, "on_each_pair's_order": {"agree": 1, "disagree": 0}, "mean_difference": -0.245, "mean_absolute_difference_as_percent_of_the_mean_size": 9.5, "mean_absolute_difference_in_changes_between_members_as_percent_of_their_mean_size": 8.1}, "PBEsol against r²SCAN": {"on_each_member's_sign": {"agree": 2, "disagree": 0}, "on_each_pair's_order": {"agree": 1, "disagree": 0}, "mean_difference": 0.155, "mean_absolute_difference_as_percent_of_the_mean_size": 6.0, "mean_absolute_difference_in_changes_between_members_as_percent_of_their_mean_size": 24.2}}}, {"quantity": "shift from the substrate's own line, of a surface atom that the species has changed, in eV", "methods_and_checks": ["Plane-wave PAW DFT in VASP 6.6.1, as the difference of total energies with and without a core hole, corrected on a surface for the hole's periodic images. Each functional takes the same structure, which r²SCAN+rVV10 in our DFT code relaxed, mostly from a learned potential's proposal. Each element's binding energies are tied to one measured line, so the functionals' agreement on their size shows little, and it's their changes between members that test them. The runs have a frozen core, and on our test molecules r²SCAN's 2p shifts of Al, Si, P and S were on average 6 to 7% larger than all-electron PySCF's, by up to 0.6 eV, and some metals' were off by as large a share or more. A small shift whose initial- and final-state parts nearly cancel can be off by a larger one. A member with unlike atoms of an element gives the sort that its note names. Unless the quantity names an element, that atom can be of another element from one member to the next, as the one that binds comes first. Outside metals each face has its own zero, its vacuum level, so a change of binding energy between faces includes that of their potentials, and spectra wouldn't show it as it stands. Members can differ in their site and coverage, and their own records have the known errors."], "members": [{"member": "bare Mo(110)", "note": "3d5/2 of surface Mo bonded to 10 Mo, and to O of the species", "r²SCAN": -0.08, "RPBE": -0.1, "PBEsol": -0.09}, {"member": "bare Ta(110)", "note": "4f7/2 of surface Ta bonded to 10 Ta, and to O of the species", "r²SCAN": 0.5, "RPBE": 0.46, "PBEsol": 0.47}], "agreement": {"margin": 0.1, "all methods": {"on_each_member's_sign": {"agree": 1, "disagree": 0, "too_close_to_tell": 1}, "on_each_pair's_order": {"agree": 1, "disagree": 0}}, "RPBE against r²SCAN": {"on_each_member's_sign": {"agree": 1, "disagree": 0, "too_close_to_tell": 1}, "on_each_pair's_order": {"agree": 1, "disagree": 0}, "mean_difference": -0.03, "mean_absolute_difference_as_percent_of_the_mean_size": 10.3, "mean_absolute_difference_in_changes_between_members_as_percent_of_their_mean_size": 3.4}, "PBEsol against r²SCAN": {"on_each_member's_sign": {"agree": 1, "disagree": 0, "too_close_to_tell": 1}, "on_each_pair's_order": {"agree": 1, "disagree": 0}, "mean_difference": -0.02, "mean_absolute_difference_as_percent_of_the_mean_size": 6.9, "mean_absolute_difference_in_changes_between_members_as_percent_of_their_mean_size": 3.4}}}]}